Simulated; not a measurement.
{"formula": "ZnS", "space_group": "P3m1", "property": "Seebeck coefficient against doping and temperature", "of": {"carriers": "holes"}, "method": {"name": "Boltzmann equation at a constant relaxation time, on HSE06's bands with spin–orbit coupling, as our own script fitted them to its levels and r²SCAN's", "program": "The DFT code and BoltzTraP2 26.3.1", "known_error": "In our only tests with gaps over 1 eV in r²SCAN, on three oxides and TiCoSb, whose gaps reach 2.2 eV, it fell short of all 14 measured coefficients, typically by a third. Our checks add no k-points between the lines that a note describes, so a value can occasionally be off by several times what they show, above all where many bands cross near an edge, as in a supercell."}, "notes": ["Each mass is that of one parabolic band with as many holes and the same conductivity or Seebeck coefficient.", "The values without an axis are for grains of all orientations side by side.", "While one sign of carrier conducts, the coefficient depends on how the relaxation time changes with energy, and not on its length. The second set of values has scattering in proportion to the density of states, which in doped crystals missed measurements by more, nearly always falling short, and sometimes had the wrong sign.", "Doping only moves the Fermi level in the static crystal's bands, which is crude at 10²¹ per cm³. Phonon drag and polarons are left out, and whether the crystal can be so doped or so heated isn't calculated.", "The remaining notes are on the crystal's structure and ground state.", "The gap in r²SCAN is typically 20 to 30% too narrow, by our tests."], "caution": "Some of these results are doubtful; see the notes after them.", "values": {"net_doping_per_cm3": [1e+18, 1e+19, 1e+20, 1e+21], "seebeck_coefficient_microvolt_per_K": {"300 K": [550, 354, 180, 63], "600 K": [665, 467, 276, 113], "900 K": [724, 526, 331, 152]}, "seebeck_coefficient_with_scattering_by_density_of_states_microvolt_per_K": {"300 K": [472, 278, 114, 41], "600 K": [590, 393, 208, 76], "900 K": [657, 459, 267, 107]}, "seebeck_coefficient_by_axis_microvolt_per_K": {"a": {"300 K": [550, 354, 179, 65], "600 K": [666, 468, 277, 116], "900 K": [727, 529, 334, 155]}, "c": {"300 K": [550, 355, null, null], "600 K": [null, null, null, null], "900 K": [null, null, null, null]}}, "conductivity_over_relaxation_time_1e18_per_ohm_m_s": {"300 K": [0.026, 0.26, 2.5, 24], "600 K": [0.024, 0.24, 2.4, 23], "900 K": [0.024, 0.24, 2.3, 23]}, "conductivity_over_relaxation_time_by_axis_1e18_per_ohm_m_s": {"a": {"300 K": [0.03, 0.3, 2.9, 27], "600 K": [0.028, 0.28, 2.8, 27], "900 K": [0.027, 0.27, 2.7, 26]}, "c": {"300 K": [0.019, 0.19, null, null], "600 K": [null, null, null, null], "900 K": [null, null, null, null]}}, "fermi_level_below_the_valence_band_top_eV": {"300 K": [-0.09, -0.03, 0.04, 0.2], "600 K": [-0.26, -0.14, -0.01, 0.18], "900 K": [-0.44, -0.26, -0.08, 0.16]}, "conductivity_mass_in_electron_masses": {"300 K": [1.1, 1.1, 1.1, 1.2], "600 K": [1.2, 1.2, 1.2, 1.2], "900 K": [1.2, 1.2, 1.2, 1.2]}, "seebeck_mass_in_electron_masses": {"300 K": [1.6, 1.6, 1.7, 2.2], "600 K": [1.9, 1.9, 1.9, 2.1], "900 K": [2.0, 2.0, 2.0, 2.1]}, "highest_power_factor_over_relaxation_time_1e10_W_per_m_K2_s": {"300 K": 10, "600 K": 30, "900 K": 52}, "doping_at_that_power_factor_per_cm3": {"300 K": 4e+20, "600 K": 8e+20, "900 K": 1e+21}, "seebeck_coefficient_at_that_power_factor_microvolt_per_K": {"300 K": 97, "600 K": 129, "900 K": 152}, "with_a_coefficient_of_at_least_100_microvolt_per_K": {"highest_power_factor_over_relaxation_time_1e10_W_per_m_K2_s": {"300 K": 10}, "doping_at_that_power_factor_per_cm3": {"300 K": 4e+20}, "seebeck_coefficient_at_that_power_factor_microvolt_per_K": {"300 K": 101}}, "gap_of_these_bands_eV": 3.36}, "structure": {"cell": {"a": 3.81, "c": 24.91}, "sites": [["Zn", "1a", 0, 0, 0], ["Zn", "1a", 0, 0, 0.2504], ["Zn", "1a", 0, 0, 0.6253], ["Zn", "1b", "1/3", "2/3", 0.1251], ["Zn", "1b", "1/3", "2/3", 0.3755], ["Zn", "1b", "1/3", "2/3", 0.7502], ["Zn", "1c", "2/3", "1/3", 0.5004], ["Zn", "1c", "2/3", "1/3", 0.8751], ["S", "1a", 0, 0, 0.0937], ["S", "1a", 0, 0, 0.3442], ["S", "1a", 0, 0, 0.719], ["S", "1b", "1/3", "2/3", 0.2189], ["S", "1b", "1/3", "2/3", 0.4691], ["S", "1b", "1/3", "2/3", 0.8439], ["S", "1c", "2/3", "1/3", 0.594], ["S", "1c", "2/3", "1/3", 0.9688]], "relaxed_in": "r²SCAN", "starting_structure": "a calculated one from the Materials Project"}, "ground_state": {"method": "r²SCAN", "program": "dft", "energy_above_hull_meV_per_atom": 0, "magnetic_order": "none"}, "notes_on_the_results": {"notes": ["The bands are r²SCAN's, corrected by a fit to HSE06's own levels at 35 k-points. Near the edges the fit misses a point that is left out of it by about 3 meV, on average.", "The bands have a gap of 3.36 eV, against a gap of 2.70 eV in r²SCAN with spin–orbit coupling.", "The sums count the calculated bands' states within 1.2 eV of the band edges, with BoltzTraP2's limit on the Fermi function's argument (fd._FD_XMAX) set to 60. For the second set, our script finds the mean squared velocity at each energy in bins of 0.005 meV, on up to eight randomly shifted k-meshes.", "BoltzTraP2 interpolated the bands from 294 k-points that symmetry leaves distinct, and misses further points near the edges by about 2 meV. The crystal's lattice planes lie up to 24.9 Å apart, so each k-point near a band edge was put on a line of 16 across the zone, at right angles to those planes. As a check, the sums were repeated with lines of half as many, and with a Fourier series that is smoother from one line to the next, each time with other random shifts. That changes the given tables of Seebeck coefficients and conductivities by 5% or less, with a coefficient's size taken as at least 86 μV/K and at most 500. Any that it changes by over 5%, or doesn't give, is null, as is an axis's coefficient wherever its conductivity is. So is any mass or power factor that rests on one, or itself changes by over 10%, or whose best doping isn't settled.", "The highest power factor is sought among the dopings of 10¹⁷ to 10²¹ per cm³ that give the coefficient the carriers' own sign, and leave the Fermi level within 0.5 eV of the gap. At 900 K it is still rising at one of those limits. At 300 K its coefficient is under 100 μV/K in size, so the carriers' own conduction of heat would leave a poor thermoelectric."]}, "run_times": {"this_property": ["r²SCAN+SOC single point with band energies, 7 runs (16 atoms, 36 k-points): from 16 s (bands at 5 k-points) to 4.3 min (bands at 84 k-points) on 16 vCPUs, summing to 9.6 min.", "Gaussian-process model of a hybrid's correction to the bands, 3 runs: 1 to 3 s each on 4 vCPUs (Intel Xeon), summing to 6 s.", "HSE06+SOC single point with band energies, 4 runs (16 atoms, 25 k-points, light settings): from 2.3 min (bands at 6 k-points) to 3.2 min (bands at 9 k-points) on 32 vCPUs (AMD EPYC), summing to 12 min.", "BoltzTraP2, band interpolation and Boltzmann transport, 3 runs (16 atoms, 48 bands): from 41 s (154 irreducible k-points) to 2.0 min (294 irreducible k-points) on 4 vCPUs (AMD EPYC), summing to 4.4 min.", "Together these used 9.0 vCPU-hours."]}}